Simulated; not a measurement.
{"formula": "LaYIrGa", "space_group": "Amm2", "property": "relaxed structure and formation energy", "method": {"name": "r²SCAN", "program": "dft", "known_error": "On alloys and other crystals with few anions or none in our tests, it missed measured formation enthalpies by 0.05 eV per atom and volumes by 1.5% on average. Its competing phases and elements may have used any of our builds. Put on one zero, their energies agreed within 0.13 meV per atom in nine of ten, but about one magnetic run in fifty ended in another state."}, "notes": ["A learned potential took the relaxation's first steps, and DFT finished it. No distortion of lower symmetry was looked for, except any that an order of spins or orbitals brings, so the crystal may be unstable against one.", "The values with spin–orbit coupling rest on a further run, with no atom moved. All the others leave it out.", "The hull is built from a list of measured and predicted phases of these elements, in the same method. Most of those were relaxed by a learned potential and then loosely by DFT, which in a few left the potential's cell as it was.", "In our tests the cohesive energies of 22 transition metals missed by 0.4 eV per atom on average, and a compound carries its elements' errors in proportion.", "The states at the Fermi level are averaged over about 0.1 eV.", "The formation energy is relative to double hcp La, hcp Y (ferromagnetic in r²SCAN, unlike the real metal; the moments lower that metal by about 40 meV per Y atom), fcc Ir and α-Ga.", "Our list of phases has no other structure of this formula, so none was compared."], "structure": {"cell": {"a": 4.387, "b": 4.295, "c": 10.291}, "sites": [["La", "2a", 0, 0, 0], ["Y", "2b", 0.5, 0, 0.2877], ["Ir", "2a", 0, 0, 0.7269], ["Ga", "2b", 0.5, 0, 0.5905]], "relaxed_in": "r²SCAN", "before_relaxation": {"source": "a calculated one from the Alexandria database", "space_group": "Amm2", "cell": {"a": 4.392, "b": 4.248, "c": 10.495}, "sites": [["La", "2a", 0, 0, 0], ["Y", "2b", 0.5, 0, 0.2857], ["Ir", "2a", 0, 0, 0.7228], ["Ga", "2b", 0.5, 0, 0.585]]}}, "values": {"formation_energy_eV_per_atom": -0.744, "energy_above_hull_meV_per_atom": 76, "cohesive_energy_eV_per_atom": 5.25, "band_gap_eV": 0.0, "states_at_fermi_level_per_eV_per_atom": 0.75, "unenhanced_sommerfeld_coefficient_mJ_per_K2_per_mol_of_atoms": 1.77, "density_g_per_cm3": 8.39, "volume_Å3_per_atom": 24.24, "magnetic_order": "none", "formation_energy_with_spin_orbit_eV_per_atom": -0.735, "band_gap_with_spin_orbit_eV": 0.0, "states_at_fermi_level_with_spin_orbit_per_eV_per_atom": 0.75, "dimensions_of_bonding": 3, "is_polar": true, "nearest_neighbours_Å": {"Ir–Ga": 2.6, "La–Ir": 2.81, "Y–Ga": 2.95}, "neighbours": {"La": "3 Ir (1 at 2.81 and 2 at 3.17 Å), 4 Ga at 3.21 Å and 6 Y (2 at 3.68 and 4 at 3.77 Å)", "Y": "3 Ga (2 at 2.95 and 1 at 3.12 Å), 4 Ir at 3.13 Å and 6 La (2 at 3.68 and 4 at 3.77 Å)", "Ir": "2 Ga at 2.60 Å, 3 La (1 at 2.81 and 2 at 3.17 Å) and 4 Y at 3.13 Å", "Ga": "2 Ir at 2.60 Å (115° apart), 3 Y (2 at 2.95 and 1 at 3.12 Å) and 4 La at 3.21 Å"}, "lowest_mixture_of_other_formulas": [{"formula": "Y5Ir3", "space_group": "P4/ncc", "share_of_atoms": 0.368, "formation_energy_eV_per_atom": -0.832, "structure_is_from": "the Materials Project"}, {"formula": "La5Ir3Ga2", "space_group": "I2_13", "share_of_atoms": 0.329, "formation_energy_eV_per_atom": -0.796, "structure_is_by_analogy": true}, {"formula": "LaGa2", "space_group": "P6/mmm", "share_of_atoms": 0.257, "formation_energy_eV_per_atom": -0.819, "structure_is_from": "the Materials Project"}, {"formula": "Y3Ir2Ga2", "space_group": "Pbcm", "share_of_atoms": 0.046, "formation_energy_eV_per_atom": -0.908, "structure_is_from": "Alexandria"}], "energy_above_that_mixture_meV_per_atom": 76}, "notes_on_the_results": {"notes": ["No lower state came from starting with parallel spins."]}, "run_times": {"relaxation_and_ground_state": ["The learned potential PET-MAD, first guess at the structure, which DFT may not use (4 atoms): 11 s on 4 vCPUs (AMD EPYC).", "r²SCAN single point, 4 runs (4 atoms): from 8 s (320 k-points, light settings) to 16 s (320 k-points, spin-polarised, light settings) on 4 vCPUs (AMD EPYC), summing to 46 s.", "r²SCAN relaxation (4 atoms, 420 k-points, 7 steps): 26 s on 4 vCPUs (AMD EPYC).", "r²SCAN relaxation (4 atoms, 2,304 k-points, 5 steps): 45 s on 16 vCPUs (Intel Xeon).", "r²SCAN single point with band energies (4 atoms, 480 k-points, bands at 382 k-points): 21 s on 4 vCPUs (AMD EPYC).", "r²SCAN single point with density of states (4 atoms, 1,755 k-points): 30 s on 4 vCPUs (AMD EPYC).", "r²SCAN+SOC single point with density of states (4 atoms, 1,755 k-points): 42 s on 16 vCPUs (AMD EPYC).", "Together these used 32 vCPU-minutes."]}}